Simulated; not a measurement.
{"material": "amorphous Sb₅Se₈₇Te₈", "nominal_atomic_percent": {"Sb": 5.0, "Se": 87.0, "Te": 8.0}, "how_its_cells_were_made": "A learned potential (a NEP) cooled 6 melts of about 100 atoms (starting temperature 1200 K) at 0.7 K/ps, under 0.3 GPa, and another, PET-MAD, annealed them. VASP, in r²SCAN+rVV10 without spin, then relaxed each glass's atoms and volume at 0 K. The melts were cooled under a load, which was chosen to bring six trial glasses near their measured densities. So fast a quench leaves more disorder than a real glass has, and the composition may really crystallise or unmix.", "cell": "Number 5 of 5. One cell's values scatter about the glass's.", "atoms_in_the_cell": {"Sb": 6, "Se": 89, "Te": 8}, "structure": {"method": "A learned potential's quench, last relaxed in r²SCAN+rVV10 by our DFT code.", "cubic_cell_side_angstrom": 14.846, "positions_angstrom": {"Sb": [[2.34, 9.03, 1.0], [13.94, 1.3, 11.11], [8.93, 10.56, 13.13], [11.24, 8.4, 2.66], [9.89, 3.9, 9.86], [7.42, 10.75, 8.69]], "Se": [[2.27, 5.97, 10.98], [4.46, 1.69, 13.3], [14.55, 8.43, 3.09], [13.59, 10.85, 0.08], [8.87, 8.95, 4.99], [9.55, 8.17, 14.0], [5.14, 11.54, 12.78], [0.3, 7.37, 1.03], [11.55, 9.76, 7.97], [10.48, 5.15, 0.33], [2.07, 12.69, 3.06], [6.04, 7.7, 9.52], [13.78, 14.38, 1.9], [9.27, 5.92, 6.85], [8.14, 12.4, 5.02], [3.97, 8.06, 3.64], [4.14, 13.32, 5.91], [4.79, 10.88, 8.8], [11.6, 10.65, 1.27], [5.92, 13.87, 11.02], [12.16, 6.8, 11.26], [13.65, 6.84, 4.61], [7.9, 12.75, 10.55], [3.12, 10.65, 11.96], [6.5, 0.51, 4.44], [2.15, 7.42, 9.13], [0.85, 7.01, 12.54], [14.2, 3.21, 3.69], [4.7, 1.89, 3.69], [5.3, 10.19, 0.84], [8.05, 12.86, 7.29], [8.32, 7.55, 10.19], [0.39, 13.87, 11.32], [2.11, 14.81, 1.96], [14.38, 1.6, 8.54], [6.57, 9.65, 12.48], [0.01, 6.93, 8.24], [10.6, 10.38, 10.0], [13.7, 5.78, 12.68], [10.48, 0.58, 8.84], [1.0, 3.57, 2.1], [1.13, 3.33, 8.54], [8.93, 8.3, 1.41], [13.14, 9.52, 13.05], [12.05, 5.35, 9.41], [3.95, 7.61, 14.34], [11.54, 0.61, 6.61], [14.76, 10.23, 6.24], [1.81, 13.24, 5.32], [1.22, 2.75, 11.92], [12.33, 14.2, 9.61], [1.81, 10.83, 13.91], [4.27, 4.52, 1.62], [4.24, 1.92, 10.95], [6.94, 13.35, 0.46], [3.47, 9.98, 4.99], [8.67, 6.67, 4.68], [4.29, 13.1, 8.23], [5.71, 4.27, 8.16], [4.33, 0.72, 1.7], [10.57, 11.91, 4.6], [3.98, 4.08, 6.55], [7.86, 1.84, 14.69], [6.29, 0.9, 6.75], [11.99, 5.95, 1.91], [10.34, 3.0, 12.25], [8.56, 5.56, 11.39], [6.15, 3.23, 13.84], [12.17, 1.11, 1.15], [6.31, 1.23, 10.05], [0.5, 11.57, 8.09], [10.75, 3.48, 4.41], [0.58, 1.77, 13.96], [2.81, 2.21, 7.22], [5.12, 12.36, 1.71], [5.95, 8.85, 2.71], [2.62, 4.91, 3.27], [9.87, 1.37, 5.18], [8.61, 11.75, 0.63], [10.56, 14.43, 0.42], [13.49, 14.5, 4.23], [0.17, 1.33, 4.88], [8.11, 2.74, 2.02], [11.09, 14.15, 12.97], [6.72, 9.5, 6.07], [11.31, 4.76, 6.26], [1.81, 8.85, 6.23], [3.24, 5.39, 14.54], [8.41, 5.0, 1.46]], "Te": [[9.28, 0.7, 11.82], [12.69, 11.48, 11.32], [11.64, 12.13, 6.81], [14.78, 10.11, 10.08], [6.06, 7.18, 7.03], [0.18, 5.31, 6.26], [7.64, 3.08, 6.88], [1.27, 14.12, 13.75]]}}, "density": {"method": "The volume that VASP's r²SCAN+rVV10 gave after the learned potential's quench.", "known_error": "It was about 4% under the measured density in 32 chalcogenide glasses and films.", "g_per_cm3": 4.46}, "thermal_conductivity": {"method": "Calculated by the harmonic theory of Allen and Feldman, in r²SCAN+rVV10 without spin, by our plane-wave PAW DFT code. That relaxed the cell's atoms again at its volume, to 0.003 eV/Å, and found its force constants by perturbation theory, at 300 eV and Γ. They were interpolated to 4×4×4 wavevectors, with the long-ranged forces of the Born charges. A mode's diffusivity sums its couplings to the others by the heat flux, and we gave that sum's delta function a Gaussian's standard deviation of 0.31 meV, which is four spacings of the lower half of the modes. The modes have Bose–Einstein statistics, and the structure is frozen at every temperature. Anharmonicity, the long free paths of sound waves, any electrons' heat and a film's interfaces are left out.", "known_error": "It usually reads low, and it failed its check on changes. For about 35 chalcogenide glasses and films at room temperature, it gave a median of about 0.75 of the measured value, and 0.6 to 1.15 for eight in ten. Most bulk selenides read about 0.7, as did Ge₂Sb₂Te₅, the best-measured film, while one laboratory's films and two Te-rich glasses mostly read high. It followed the changes among bulk Ge–Ga–Se glasses, but among like tellurides it did worse than assuming none. Other temperatures are unchecked, and many such glasses soften or crystallise below 600 K.", "at_300_k_w_per_m_k": 0.132, "along_x_y_and_z_at_300_k_w_per_m_k": [0.131, 0.134, 0.13], "by_temperature_w_per_m_k": {"100 K": 0.124, "150 K": 0.128, "200 K": 0.13, "250 K": 0.131, "300 K": 0.132, "400 K": 0.132, "500 K": 0.132, "600 K": 0.133}}, "dielectric_response": {"method": "Perturbation theory in r²SCAN+rVV10 by our DFT code, on one shifted k-point, with the ions' part from the harmonic modes at Γ. One soft mode can dominate that part in a cell.", "known_error": "These weren't checked against measurements, and defect levels in a quenched cell's gap can inflate them. In 99 chalcogenide cells the electronic constant was a median 6% above that of a method in VASP, and the static one 9%.", "electronic_dielectric_constant": 8.87, "static_dielectric_constant": 13.0, "mean_born_charges_e": {"Sb": 2.64, "Se": -0.31, "Te": 1.46}}, "notes_on_the_results": {"remarks": ["One melt gave no relaxation. The relaxation stalled."]}, "run_times": ["r²SCAN+rVV10 relaxation, perturbation theory with a field and Allen–Feldman sums in our DFT code (103 atoms): 3,154 s on 16 vCPUs (AMD EPYC)."]}